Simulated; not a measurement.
{"formula": "Sc7Bi", "space_group": "Fm-3m", "property": "plasma frequency and Fermi velocity", "method": {"name": "r²SCAN", "program": "The DFT code and BoltzTraP2 26.3.1", "known_error": "In our tests on 28 metals, its plasma frequencies missed the measured ones by 13% in the median and were mostly too high, most of all in the magnets Fe and FeSn, at 1.7 and 2.6 times the measured."}, "notes": ["BoltzTraP2 interpolated the bands from 624 irreducible k-points. The sums over the Fermi surface are at 300 K, without spin–orbit coupling. The plasma frequency is Drude's, unscreened. All electrons are taken to have one mean free path λ, which isn't calculated. Correlations that make electrons heavier are left out.", "These are the figures of the magnetic order that is given, and can change much with that order.", "The remaining notes are on the crystal's structure and ground state.", "r²SCAN can give a metal moments that are too large, or that the real one lacks, and can choose the wrong order."], "caution": "The crystal's structure or ground state is in some doubt; see the notes after the results.", "structure": {"cell": {"a": 9.231}, "sites": [["Sc", "4a", 0, 0, 0], ["Sc", "24d", 0, 0.25, 0.25], ["Bi", "4b", 0.5, 0.5, 0.5]], "relaxed_in": "r²SCAN", "starting_structure": "a calculated one from the Alexandria database"}, "values": {"plasma_frequency_eV": 2.3, "rms_fermi_velocity_1e5_m_per_s": 2.18, "resistivity_times_mean_free_path_1e-16_ohm_m2": 22.5, "spin_polarisation_of_current_percent": 29}, "ground_state": {"method": "r²SCAN", "program": "dft", "energy_above_hull_meV_per_atom": 107, "magnetic_order": "ferromagnetic", "kind_of_order_is_decided_in_this_method": false}, "notes_on_the_results": {"notes": ["The mean plasma frequency is 1.85 eV for the majority spin and 1.37 eV for the minority spin, which add in squares. In these sums the two spins have 0.59 and 0.46 states per eV and atom, with root-mean-square velocities of 2.33 and 1.96 × 10⁵ m/s. With one relaxation time, the current's spin polarisation is 29%, in favour of the majority spin.", "The remaining notes are on the crystal's structure and ground state.", "The magnetic order is undecided, since the lowest states are too close to rank with confidence."]}, "run_times": {"this_property": ["r²SCAN single point with band energies (8 atoms, 8×8×8 k-mesh, bands at 20 k-points, spin-polarised): 15 s on 4 vCPUs (AMD EPYC).", "r²SCAN single point with band energies, 8 runs (8 atoms, 8×8×8 k-mesh, spin-polarised): from 12 s (bands at 104 k-points) to 74 s (bands at 320 k-points) on 16 vCPUs, summing to 4.0 min.", "BoltzTraP2, band interpolation and Boltzmann transport, 5 runs (8 atoms): from 5 s (18 bands, 47 irreducible k-points) to 16 s (18 bands, 624 irreducible k-points) on 4 vCPUs (AMD EPYC), summing to 40 s.", "Together these used 67 vCPU-minutes."]}}